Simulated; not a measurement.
{"formula": "La2AuSn3", "space_group": "Fmmm", "property": "electric field gradients and quadrupole couplings", "method": {"name": "r²SCAN", "program": "dft", "known_error": "These runs use's own PAW data, which differ from the ground state's."}, "notes": ["The gradients are for atoms at rest. Vzz is the tensor's principal value of largest size. A coupling is the size of eQVzz/h, for the isotope's tabulated quadrupole moment Q (Stone, IAEA, INDC(NDS)-0833, 2021). A site's number counts its element's sites in the structure's order.", "Spin–orbit coupling is left out, which can move the gradients at and beside Au and Sn. In our tests it moved some heavy elements' by next to nothing, and Bi's in Bi₂Se₃ by over half."], "caution": "Some of these results are doubtful; see the notes after them.", "values": {"sites": {"La1": {"Vzz_1e21_V_per_m2": -1.61, "asymmetry": 0.01, "isotope": "139La", "quadrupole_coupling_size_MHz": 8.04, "highest_NQR_line_MHz": 1.72}, "La2": {"Vzz_1e21_V_per_m2": -2.54, "asymmetry": 0.21, "isotope": "139La", "quadrupole_coupling_size_MHz": 12.7, "highest_NQR_line_MHz": 2.7}, "Au": {"Vzz_1e21_V_per_m2": 8.33, "asymmetry": 0.34, "Vzz_axis": "along b", "isotope": "197Au", "quadrupole_coupling_size_MHz": 110, "highest_NQR_line_MHz": 56.1}, "Sn1": {"Vzz_1e21_V_per_m2": -16.2, "asymmetry": 0.92}, "Sn2": {"Vzz_1e21_V_per_m2": -12.8, "asymmetry": 0.82}}}, "structure": {"cell": {"a": 9.465, "b": 8.844, "c": 16.313}, "sites": [["La", "8f", 0.25, 0.25, 0.25], ["La", "8h", 0, 0.2436, 0], ["Au", "8i", 0, 0, 0.3297], ["Sn", "8i", 0, 0, 0.1677], ["Sn", "16n", 0.2626, 0, 0.0855]], "relaxed_in": "r²SCAN", "starting_structure": "a guess, made by putting other elements into a known structure and scaling its cell"}, "ground_state": {"method": "r²SCAN", "program": "dft", "energy_above_hull_meV_per_atom": 64, "magnetic_order": "none"}, "notes_on_the_results": {"notes": ["By Löwdin's projections in the DFT code, Au's d orbitals hold 9.63 electrons, and dxy + dx²−y² − (dxz + dyz)/2 − dz² is −0.08, with z along the axis of Vzz. These counts move charge from anions to cations, so they compare only between sites with like neighbours, and to about 0.03 electron. A positive imbalance makes Vzz more positive, but uneven p orbitals, which aren't counted, often outweigh it.", "The gradient at Au is less sure than the known error says. Those of linear gold(I) were 11 to 38% too small, and those of square-planar gold(III) up to 1.9 mm/s off, most of all where the measured one is near zero.", "At La1, La2, Sn1 and Sn2, a coarser mesh of k-points may change the gradient by up to a quarter, or by 0.04 × 10²¹ V/m² where it is small.", "Where the asymmetry is near 1, Vzz's sign and axis say little."]}, "run_times": {"this_property": ["r²SCAN single point with electric field gradients (12 atoms, 576 k-points): 92 s on 4 vCPUs (Intel Xeon).", "r²SCAN single point with electric field gradients on a coarser k-mesh as a check (12 atoms, 256 k-points): 97 s on 4 vCPUs (Intel Xeon).", "r²SCAN single point (12 atoms, 256 k-points): 19 s on 16 vCPUs (AMD EPYC).", "Together these used 18 vCPU-minutes."]}}